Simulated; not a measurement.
{"formula": "Cs4BaP6O18", "space_group": "P31c", "property": "electric field gradients and quadrupole couplings", "method": {"name": "r²SCAN", "program": "dft", "known_error": "In our tests on 74 crystals, 83 quadrupole couplings of various elements lay typically 10% from the measured ones, and within 25% four times in five, though small ones can be far off."}, "notes": ["The gradients are for atoms at rest. Vzz is the tensor's principal value of largest size. A coupling is the size of eQVzz/h, for the isotope's tabulated quadrupole moment Q (Stone, IAEA, INDC(NDS)-0833, 2021). A site's number counts its element's sites in the structure's order.", "The remaining notes are on the crystal's structure and ground state.", "The gap in r²SCAN is typically 20 to 30% too narrow, by our tests."], "structure": {"cell": {"a": 11.588, "c": 9.12}, "sites": [["Cs", "2b", "1/3", "2/3", 0], ["Cs", "6c", 0.0075, 0.2368, 0.2396], ["Ba", "2b", "1/3", "2/3", 0.491], ["P", "6c", 0.0049, 0.5501, 0.7591], ["P", "6c", 0.0249, 0.7161, 0.5067], ["O", "6c", 0.0191, 0.6769, 0.1707], ["O", "6c", 0.0438, 0.8363, 0.9762], ["O", "6c", 0.0469, 0.6233, 0.9169], ["O", "6c", 0.1242, 0.5474, 0.7038], ["O", "6c", 0.1253, 0.5494, 0.2696], ["O", "6c", 0.1718, 0.7815, 0.4889]], "relaxed_in": "r²SCAN", "starting_structure": "a calculated one from the Materials Project"}, "values": {"sites": {"Cs1": {"Vzz_1e21_V_per_m2": -5.47, "asymmetry": 0.0, "isotope": "133Cs", "quadrupole_coupling_size_MHz": 0.453, "highest_NQR_line_MHz": 0.097}, "Cs2": {"Vzz_1e21_V_per_m2": 2.89, "asymmetry": 0.45, "isotope": "133Cs", "quadrupole_coupling_size_MHz": 0.24, "highest_NQR_line_MHz": 0.05}, "Ba": {"Vzz_1e21_V_per_m2": 5.48, "asymmetry": 0.0, "isotope": "137Ba", "quadrupole_coupling_size_MHz": 31.3, "highest_NQR_line_MHz": 15.6}, "P1": {"Vzz_1e21_V_per_m2": -8.37, "asymmetry": 0.53}, "P2": {"Vzz_1e21_V_per_m2": -8.51, "asymmetry": 0.49}, "O1": {"Vzz_1e21_V_per_m2": 12.7, "asymmetry": 0.5, "Vzz_axis": "at 25° to its shortest bond (to P)", "isotope": "17O", "quadrupole_coupling_size_MHz": 7.86, "highest_NQR_line_MHz": 2.26}, "O2": {"Vzz_1e21_V_per_m2": 7.34, "asymmetry": 0.18, "Vzz_axis": "towards a neighbouring P", "isotope": "17O", "quadrupole_coupling_size_MHz": 4.54, "highest_NQR_line_MHz": 1.35}, "O3": {"Vzz_1e21_V_per_m2": 12.5, "asymmetry": 0.57, "Vzz_axis": "at 26° to its shortest bond (to P)", "isotope": "17O", "quadrupole_coupling_size_MHz": 7.73, "highest_NQR_line_MHz": 2.19}, "O4": {"Vzz_1e21_V_per_m2": 7.7, "asymmetry": 0.28, "Vzz_axis": "towards a neighbouring P", "isotope": "17O", "quadrupole_coupling_size_MHz": 4.77, "highest_NQR_line_MHz": 1.41}, "O5": {"Vzz_1e21_V_per_m2": 7.75, "asymmetry": 0.16, "Vzz_axis": "at right angles to c (towards a neighbouring P)", "isotope": "17O", "quadrupole_coupling_size_MHz": 4.8, "highest_NQR_line_MHz": 1.43}, "O6": {"Vzz_1e21_V_per_m2": 7.5, "asymmetry": 0.13, "Vzz_axis": "towards a neighbouring P", "isotope": "17O", "quadrupole_coupling_size_MHz": 4.64, "highest_NQR_line_MHz": 1.39}}}, "ground_state": {"method": "r²SCAN", "program": "dft", "energy_above_hull_meV_per_atom": 0, "magnetic_order": "none"}, "notes_on_the_results": {"notes": ["By Löwdin's projections, O1's p orbital along the axis of Vzz holds 1.48 electrons, and the two across it 1.80 each on average; O3's p orbital along the axis of Vzz holds 1.48 electrons, and the two across it 1.79 each on average; O5's p orbital along the axis of Vzz holds 1.55 electrons, and the two across it 1.75 each on average. These counts move charge from anions to cations, so they compare only between sites with like neighbours, and to about 0.03 electron. In our tests such counts followed large changes of a gradient, but not always those of about 10%."]}, "run_times": {"this_property": ["r²SCAN single point with electric field gradients (58 atoms, 4×4×4 k-mesh): 37 s on 16 vCPUs (AMD EPYC).", "r²SCAN single point (58 atoms, 4×4×4 k-mesh): 66 s on 16 vCPUs (AMD EPYC).", "Together these used 27 vCPU-minutes."]}}